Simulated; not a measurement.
{"formula": "Mg2SnSiP4", "space_group": "I-4", "property": "point defect", "of": {"defect": "Mg on Sn's site"}, "method": {"name": "HSE06 supercell at one k-point, with the atoms held where r²SCAN left them after a search in PBEsol, and corrected for its size, with a higher spin's energy counted from its closed shell's by a second code", "program": "VASP 6.6.1, with our DFT code for the band gap and the permittivities, our DFT code for the energy of a higher spin against its closed shell, and pydefect 0.10.1 for the correction", "known_error": "This sort of defect wasn't checked systematically, but donors' levels deeper than 0.1 eV were 0.3 eV from measured ones on average, and anion vacancies' 0.5 eV; it binds localised holes less deeply than our study in r²SCAN, by up to 2 eV in the widest gaps. None of those checks against measurement had a state whose energy was counted from its closed shell's by a second code, as one is here."}, "notes": ["Charges from 0 to −2 were calculated, in a supercell of 48 atoms whose images lie 10.7 Å apart. There, at one mean-value k-point, away from Γ, VASP relaxed six defect structures with PBEsol, and then, with r²SCAN, the best at each charge that the defect held. A relaxation stops, often at its first step in the second functional, once it is predicted to gain under 4 meV more in the first or 8 meV in the second, and that gain is counted. One that runs out of steps may have up to 50 meV left. The size correction (after Kumagai and Oba) uses a static permittivity of 10.3 to 10.9 by axis.", "VASP then ran HSE06 on four of the defect's structures and on the perfect cell, with the atoms held. Those are the states that were stable in r²SCAN or might become so, and the hybrid hasn't tested any other charge. The valence-band top is the perfect cell's highest level, moved by r²SCAN's step from its k-point to the true top, and the gap of 2.3 eV is HSE06's by our DFT code. These values leave out spin–orbit coupling, which hardly changes the ground state's gap.", "The remaining notes are on the crystal's structure and ground state.", "The gap in r²SCAN is typically 20 to 30% too narrow, by our tests."], "caution": "Some of these results are doubtful; see the notes after them.", "values": {"host_band_gap_eV": 2.34, "stable_charges": [0, -1, -2], "further_charges_may_be_stable": true, "transition_levels": [{"charges": "0/-1", "above_valence_band_eV": null, "below_conduction_band_eV": null}, {"charges": "-1/-2", "above_valence_band_eV": 0.88, "below_conduction_band_eV": 1.46}]}, "structure": {"cell": {"a": 5.8, "c": 10.888}, "sites": [["Mg", "2a", 0, 0, 0], ["Mg", "2c", 0, 0.5, 0.25], ["Sn", "2b", 0, 0, 0.5], ["Si", "2d", 0, 0.5, 0.75], ["P", "8g", 0.2287, 0.273, 0.8661]], "relaxed_in": "r²SCAN", "starting_structure": "a calculated one from the Open Quantum Materials Database"}, "ground_state": {"method": "r²SCAN", "program": "our DFT code", "energy_above_hull_meV_per_atom": 4, "magnetic_order": "none"}, "notes_on_the_results": {"notes": ["A carrier that is widely spread in r²SCAN isn't shown to be localised in the hybrid. In so small a cell its exchange with itself and the size correction then make its level too deep, so that isn't settled. In our tests such acceptors came out 0.15 to 0.35 eV deeper than measured.", "As the Fermi level rises through the gap, the defect's charge goes from 0 to −1, then −2. (0/−1) isn't settled, and came out 0.43 eV above the valence-band top and 1.92 eV below the conduction-band bottom. (−1/−2) lies 0.88 eV above the valence-band top and 1.46 eV below the conduction-band bottom. No positive state was found to be stable in the gap.", "Counting from the valence-band top, the study from r²SCAN's energies, in the same gap, has (0/−1) not settled; (−1/−2) at 0.92 eV. That study's energy at a charge of −1 isn't plain r²SCAN's, whose self-interaction tends to spread a carrier. The trapped hole's energy is taken from its orbital, as calculated in the same structure without that carrier.", "At a charge of −2, it has 4 P at 2.50 Å, where Sn had 4 P at 2.52 Å. At a charge of −1, with one unpaired electron and 52% of the atoms' spin on two P, it has 4 P at 2.48 to 2.56 Å, where Sn had 4 P at 2.52 Å. At a charge of 0, with two unpaired electrons and 47% of the atoms' spin on three P, it has 4 P at 2.49 to 2.59 Å, where Sn had 4 P at 2.52 Å.", "Where a closed shell's last filled and first empty orbitals lay close in energy and were at least partly localised, our DFT code relaxed it in r²SCAN both without spin and as a triplet. For the charge of 0, where they lay 0.13 eV apart, the triplet was then relaxed in VASP too, and there it lies 0.06 eV lower than the closed shell, and so takes its place. So the spin at 0 is unsure in r²SCAN. Our DFT code then ran HSE06 on both spins, each held at its own structure in r²SCAN. The higher spin's energy is VASP's for the closed shell plus our DFT code's difference, and its atoms' spins are our DFT code's, by Hirshfeld's partition. In HSE06 the triplet at 0 is 0.13 eV lower than the closed shell, and takes its place. That is too near for HSE06 to settle the spin. No state with opposed spins and no net moment was sought.", "With self-interaction taken out, the study in r²SCAN traps a hole 0.92 eV from the valence-band top, at a charge of −1. Methods can differ by half an eV or more on such a carrier, even on one structure.", "No run was made at a positive charge, since the search stops where PBEsol shows no level of the defect's own for more holes, so such a state isn't ruled out.", "Each charge's spin was chosen in PBEsol, unless a triplet was run as above, and at a k-point that splits degenerate levels, so a higher one may be the true one. Only the nearest neighbours are listed, so longer bonds may be left out."]}, "run_times": {"this_property": ["Our DFT code, r²SCAN single point (8 atoms, 4×4×4 k-mesh): 6 s on 4 vCPUs (AMD EPYC).", "Our DFT code, HSE06 single point with band energies (8 atoms, 4×4×4 k-mesh, bands at 2 k-points): 41 s on 16 vCPUs (AMD EPYC).", "Our DFT code, r²SCAN single point with band energies (8 atoms, 5×5×5 k-mesh, bands at 4 k-points): 9 s on 4 vCPUs (AMD EPYC).", "Our DFT code, r²SCAN DFPT Γ-point phonons, permittivity and Born charges with their ground state (8 atoms, 75 k-points, further k-points of its own for the field's response): 23 s on 16 vCPUs (AMD EPYC).", "pydefect, finite-size charge corrections, 11 runs: 2 to 3 s each on 4 vCPUs (AMD EPYC), summing to 25 s.", "Our DFT code, r²SCAN relaxation of a supercell's atoms, to compare its spins, 2 runs (48 atoms, 1 k-point): 21 s (2 steps) and 81 s (spin-polarised, 5 steps) on 4 vCPUs (Intel Xeon).", "Our DFT code, HSE06 single point of a supercell, to compare its spins, 2 runs (48 atoms, 1 k-point): 2.1 min and 3.7 min (spin-polarised) on 4 vCPUs (Intel Xeon).", "Its runs, timed or not, include those on the perfect crystal, and the semilocal search for the defect's structures."]}}